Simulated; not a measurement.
{"formula": "FeCo2Pt9", "space_group": "P4/mmm", "property": "magnetocrystalline anisotropy and orbital moments", "method": {"name": "r²SCAN with spin–orbit coupling, in the projected form, by second variation, summed by tetrahedra", "program": "dft", "known_error": "On 20 ferromagnetic metals in our tests, given their measured structures and orders, it had the measured easy direction for 16 and the anisotropy constant within a factor of two for 10, but another order can reverse its sign. r²SCAN has no unique form for spins that can tilt. On 60 random magnets with small cells, in the DFT code but with smearing, older PAW data and coarser k-meshes, the spin–orbit part in its multicollinear form, which we trust less, differed from the projected form's by a median of 21%, and had the other sign for 6. In the projected form, second variation came within 10% of self-consistent runs for 56 of the 58 of those that had both."}, "notes": ["The anisotropy is for 0 K, and includes the dipolar energy. We haven't tested the orbital moments against measurements.", "An element's sites are numbered as they come in the structure.", "The remaining notes are on the crystal's structure and ground state.", "r²SCAN puts the magnetic metals Cr, Fe and Co too low in energy beside many of their compounds, so one that has been made can seem unstable, most of all where that element is among its competing phases.", "r²SCAN can give a metal moments that are too large, or that the real one lacks, and can choose the wrong order."], "caution": "Some of these results are doubtful; see the notes after them.", "structure": {"cell": {"a": 3.877, "c": 11.628}, "sites": [["Fe", "1a", 0, 0, 0], ["Co", "2g", 0, 0, 0.3349], ["Pt", "1c", 0.5, 0.5, 0], ["Pt", "2e", 0, 0.5, 0.5], ["Pt", "2h", 0.5, 0.5, 0.3333], ["Pt", "4i", 0, 0.5, 0.1663]], "relaxed_in": "r²SCAN", "starting_structure": "a calculated one from the Alexandria database"}, "values": {"anisotropy_constant_MJ_per_m3": 0.06, "anisotropy_energy_meV_per_magnetic_atom": 0.022, "easy_axis": "c", "direction_is_clear_of_the_k_point_error": false, "spin_magnetisation_T": 0.73, "orbital_moments_μB": {"spins along c": {"Fe": 0.102, "Co": 0.073, "Pt1": 0.077, "Pt2": 0.069, "Pt3": 0.066, "Pt4": 0.071}, "spins along a": {"Fe": 0.071, "Co": 0.082, "Pt1": 0.069, "Pt2": 0.066, "Pt3": 0.07, "Pt4": 0.074}}}, "ground_state": {"method": "r²SCAN", "program": "dft", "energy_above_hull_meV_per_atom": 2, "magnetic_order": "ferromagnetic"}, "notes_on_the_results": {"notes": ["Spin–orbit coupling is added to the collinear state by second variation. In r²SCAN the spin moments within atomic spheres are Fe 3.56, Co 2.30, Pt1 0.39, Pt2 0.34, Pt3 0.35, Pt4 0.38 μB. The magnetic atoms are taken to be those of Fe and Co.", "The easy axis comes out as c. Spins at right angles to it, along a, cost 0.0217 meV per magnetic atom more, so K = 0.060 MJ/m³, to within about 0.076 from the k-points and how they are summed. Within the plane, a is easier than [110] by 0.0284 meV per magnetic atom. K is too near its error, so which direction is easier isn't settled.", "In meV per magnetic atom, the energy along a less that along c is made of +0.0143 from spin–orbit coupling in second variation with smearing, +0.0099 from removing the smearing and −0.0026 from the dipolar fields between the atoms (without a sample's shape). Half the change in each element's spin–orbit energy is Fe +0.1261, Co −0.0706, Pt +0.0672. That splits what two elements cause together equally between them, and would add up to the first part if second order were exact. Here the shares add up to +0.1227, which is far from it, so they are at best a rough guide to which element causes the anisotropy.", "Orbital moments are means over a site's atoms, projected on orthogonalised (Löwdin) atomic orbitals, in second variation, and positive where parallel to the atom's spin.", "The anisotropy field 2|K|/M would be 0.204 T and the hardness 0.37, but no field, magnetic hardness or energy product is given as a value, since K's sign isn't settled.", "The elements' parts add up to far more than the first part, as second order isn't enough, so second variation may be far off a self-consistent result.", "The dipolar part is summed over the spin density of the run without spin–orbit coupling. It leaves out each atom's field on itself, taking an atom to be all the points that lie nearest to it.", "In its projected form, r²SCAN sees the spin density only along the direction that is being tested, so a tilt of the spins away from that direction has no exchange field.", "By the DFT code's own check, second variation's spin–orbit part may be off even in sign, through terms of higher order in the coupling or too coarse a k-mesh.", "The finest k-mesh has 7,776 points. The directions' energies are summed on it by tetrahedra, which have no smearing but converge more slowly with the k-mesh. The density, the spin and orbital moments and the elements' shares have a Gaussian smearing of 0.1 eV. The PAW data and the cutoff, of 627 eV, are the defaults of the DFT code."]}, "run_times": {"this_property": ["r²SCAN single point (12 atoms, 288 k-points, spin-polarised): 37 s on 8 vCPUs (Intel Xeon).", "NumPy and SciPy, dipolar sum over the spin density: 6 s on 8 vCPUs (Intel Xeon).", "r²SCAN single point with force-theorem magnetic anisotropy, continued from the converged state, 2 runs (12 atoms, 288 k-points, spin-polarised): 6.0 min (2,304-point k-mesh for the non-self-consistent bands) and 12 min (7,776-point k-mesh for the non-self-consistent bands) on 8 vCPUs (Intel Xeon).", "Together these used 2.6 vCPU-hours."]}}